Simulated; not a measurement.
{"formula": "Cs2CdSn3Se8", "space_group": "P2_12_12_1", "property": "the gap, split-off energies, and Rashba and valley splittings of an insulator", "method": {"name": "a study of the band edges with spin–orbit coupling, starting from the crystal as relaxed in r²SCAN+rVV10", "program": "dft", "settings": {"functional": "r2SCAN"}, "run_in": "r²SCAN with spin–orbit coupling", "as_run": ["The DFT code calculated the crystal again in r²SCAN with spin–orbit coupling, self-consistently and with no atom moved."], "in_general": "The DFT code finds the band edges self-consistently with spin–orbit coupling, on the ground state's structure. A Rashba or other linear coefficient is half the slope at which the spins' branches part, from where time reversal joins them. In r²SCAN, split-off energies lie typically 5% under the measurements in Carrier and Wei (arXiv:cond-mat/0403409). One giant Rashba splitting matches Sakano's photoemission (arXiv:1205.3005). The gaps are too narrow. The DFT code gives the levels and spins. Our own scripts take their differences and slopes, and take the crystal field out of a split-off energy by Hopfield's model."}, "notes": ["The DFT code calculated the crystal again in r²SCAN with spin–orbit coupling, self-consistently and with no atom moved."], "values": {"band_gap_with_spin–orbit_coupling_in_r²SCAN_in_eV": 1.48, "split-off_energy_of_the_valence_edge_in_r²SCAN_in_eV": null, "spin_splitting_at_the_valence_edge_in_r²SCAN_in_meV": 14, "linear_coefficient_of_the_valence_edge's_spin_splitting_in_r²SCAN_in_eV_Å": 0.11, "share_of_Rashba's_pattern_in_the_valence_edge's_spins_in_r²SCAN_in_%": 0, "share_of_the_valence_edge's_spins_on_one_axis_in_r²SCAN_in_%": 99, "overall_share_of_the_valence_edge's_spins_on_one_axis_in_r²SCAN_in_%": 97, "split-off_energy_of_the_conduction_edge_in_r²SCAN_in_eV": null, "spin_splitting_at_the_conduction_edge_in_r²SCAN_in_meV": 0, "linear_coefficient_of_the_conduction_edge's_spin_splitting_in_r²SCAN_in_eV_Å": 0.01, "share_of_Rashba's_pattern_in_the_conduction_edge's_spins_in_r²SCAN_in_%": 0, "share_of_the_conduction_edge's_spins_on_one_axis_in_r²SCAN_in_%": null, "overall_share_of_the_conduction_edge's_spins_on_one_axis_in_r²SCAN_in_%": null, "valley_splitting_of_the_valence_edge_in_r²SCAN_in_meV": 0}, "structure": {"cell": {"a": 7.962, "b": 12.67, "c": 18.559}, "sites": [["Cs", "4a", 0.2442, 0.1844, 0.1565], ["Cs", "4a", 0.249, 0.8787, 0.0499], ["Cd", "4a", 0.0169, 0.9978, 0.3461], ["Sn", "4a", 0.0077, 0.479, 0.6535], ["Sn", "4a", 0.2341, 0.4258, 0.9847], ["Sn", "4a", 0.2393, 0.4433, 0.3231], ["Se", "4a", 0.0088, 0.1163, 0.9499], ["Se", "4a", 0.0151, 0.107, 0.7376], ["Se", "4a", 0.0253, 0.8751, 0.2298], ["Se", "4a", 0.0337, 0.8682, 0.4587], ["Se", "4a", 0.2358, 0.6323, 0.1588], ["Se", "4a", 0.2352, 0.6239, 0.9542], ["Se", "4a", 0.2411, 0.8596, 0.8506], ["Se", "4a", 0.2411, 0.6418, 0.3546]], "relaxed_in": "r²SCAN+rVV10", "starting_structure": "a measured one from the Crystallography Open Database"}, "notes_on_the_results": {"notes": ["Band gap with the coupling: 1.48 eV, indirect, from a point near k = (0.08, 0, 0) to Γ, against 1.55 eV without it. At the conduction edge's k-point the direct gap is only 2.3 meV wider. Here k is in the reciprocal axes of the conventional cell.", "Without the coupling, neither edge is a threefold level that lies clear of the other bands, so no split-off energy is given.", "Spins at the valence edge: the band's two branches lie 14 meV apart. The edge lies 0.066 Å⁻¹ from Γ, where time reversal makes them meet, and 2.3 meV higher than the band there. Near Γ they part by 2αk, with a linear coefficient α of 0.11 eV Å along [1 0 0] and next to nothing across it. The spins keep mostly to one axis, along [1 0 0]. Their component along it makes up 99% of their squared length, with each direction of k weighted by its splitting squared. Rashba's pattern makes up 0% of the spins' squared length, with the same weights.", "Spins at the conduction edge: the band's two branches lie within 1 meV of each other. Near Γ they have no splitting that is linear in k, or one with a coefficient under 0.05 eV Å. The fit gives about 0.010, which is too small for this tool to resolve."]}, "run_times": {"this_calculation": ["r²SCAN single point, 2 runs (56 atoms): 22 s (6 k-points) and 2.6 min (24 k-points) on 16 vCPUs.", "r²SCAN single point with band energies, 3 runs (56 atoms, 6 k-points): from 2.4 min (bands at 27 k-points) to 6.4 min (bands at 14 k-points) on 16 vCPUs (Intel Xeon), summing to 13 min.", "r²SCAN+SOC single point with band energies (56 atoms, 6 k-points, with a search for the band edges over many further k-points): 34 min on 16 vCPUs (AMD EPYC).", "Together these used 13 vCPU-hours."]}}